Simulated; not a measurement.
{"formula": "Y3PoI7", "space_group": "P3m1", "property": "relaxed structure and formation energy", "method": {"name": "r²SCAN+rVV10", "program": "our DFT code", "known_error": "On layered crystals in our tests, it missed measured formation enthalpies by 0.08 eV per atom and volumes by 1.9% on average."}, "notes": ["A learned potential took the relaxation's first steps, and DFT finished it. No distortion of lower symmetry was looked for, except any that an order of spins or orbitals brings, so the crystal may be unstable against one.", "The values with spin–orbit coupling rest on a further run, with no atom moved. All the others leave it out. In our tests on six compounds, our DFT code and VASP differed by 0.01 eV per atom on average in the coupling's effect on the formation energy.", "The hull is built from a list of measured and predicted phases of these elements, in the same method. Most of those were relaxed by a learned potential and then loosely by DFT, which in a few left the potential's cell as it was.", "In our tests the cohesive energies of 22 transition metals missed by 0.4 eV per atom on average, and a compound carries its elements' errors in proportion.", "Without spin–orbit coupling, which lowers free atoms of Tl, Pb, Bi and Po, the cohesive energy is too high.", "The density takes Po's mass number as 209.", "A label such as I1 counts that element's sites, in the structure's order.", "Our list of phases has no other structure of this formula, so none was compared.", "Nearly all the compounds of Po from which the hull is built are copies of like elements' compounds, so a missing competing phase is likelier than usual.", "Polonium has no stable isotope, so this crystal is radioactive.", "Without spin–orbit coupling, the gap in r²SCAN+rVV10 of a compound of Pb, Bi or Po can be far wider than the real one, as it is in PbTe and Bi₂Te₃.", "With spin–orbit coupling a gap in r²SCAN+rVV10 is usually too narrow, so it needn't be nearer the real one than the gap without."], "structure": {"cell": {"a": 8.656, "c": 6.951}, "sites": [["Y", "3d", 0.1614, 0.8386, 0], ["Po", "1a", 0, 0, 0.2683], ["I", "1b", "1/3", "2/3", 0.7365], ["I", "3d", 0.4984, 0.5016, 0.2408], ["I", "3d", 0.8333, 0.1667, 0.7435]], "relaxed_in": "r²SCAN+rVV10", "before_relaxation": {"source": "a guess, made by putting other elements into another crystal's structure, with its cell estimated from like compounds, by learned potentials and a fit to DFT's volumes", "space_group": "P3m1", "cell": {"a": 8.711, "c": 7.423}, "sites": [["Y", "3d", 0.1614, 0.8386, 0], ["Po", "1a", 0, 0, 0.2516], ["I", "1b", "1/3", "2/3", 0.7552], ["I", "3d", 0.4969, 0.5031, 0.2254], ["I", "3d", 0.8356, 0.1644, 0.7587]]}}, "values": {"formation_energy_eV_per_atom": -1.568, "energy_above_hull_meV_per_atom": 15, "cohesive_energy_eV_per_atom": 3.9, "band_gap_eV": 2.39, "gap_is_direct": true, "least_direct_gap_eV": 2.39, "density_g_per_cm3": 5.02, "volume_Å3_per_atom": 41.01, "magnetic_order": "none", "formation_energy_with_spin_orbit_eV_per_atom": -1.534, "band_gap_with_spin_orbit_eV": 1.92, "least_direct_gap_with_spin_orbit_eV": 1.93, "dimensions_of_bonding": 2, "is_polar": true, "nearest_neighbours_Å": {"Y–I": 3.03, "Y–Po": 3.06}, "neighbours": {"Y": "5 I (2 at 3.03, 2 at 3.04 and 1 at 3.16 Å) and 1 Po at 3.06 Å", "Po": "3 Y at 3.06 Å", "I1": "3 Y at 3.16 Å", "I2": "2 Y at 3.03 Å (95° apart)", "I3": "2 Y at 3.04 Å (87° apart)"}, "lowest_mixture_of_other_formulas": [{"formula": "YI3", "space_group": "R-3", "share_of_atoms": 0.849, "formation_energy_eV_per_atom": -1.624, "structure_is_from": "the Materials Project"}, {"formula": "Y2Po3", "space_group": "Fddd", "share_of_atoms": 0.151, "formation_energy_eV_per_atom": -1.355, "structure_is_by_analogy": true}], "energy_above_that_mixture_meV_per_atom": 15}, "notes_on_the_results": {"notes": ["Through its 5 I, Y shares edges with 2 Y, and corners with 2 Y (Y–I–Y 87°). That count leaves out Po.", "The strongest bonds, judged by their lengths, form layers, and the shortest contact between those is Po–I at 4.14 Å.", "The formation energy is relative to hcp Y (ferromagnetic in r²SCAN+rVV10, unlike the real metal; the moments lower that metal by about 40 meV per Y atom), simple cubic Po and solid I₂.", "The relaxed crystal is itself among the listed phases, one built by analogy with a form of Y₃TeI₇.", "No moments survive from a start with parallel spins.", "The band gap is direct, at Γ."]}, "run_times": {"relaxation_and_ground_state": ["The learned potential PET-MAD, first guess at the structure, which DFT may not use (11 atoms): 12 s on 4 vCPUs (AMD EPYC).", "Our DFT code, r²SCAN+rVV10 single point, 2 runs (11 atoms): 35 s (18 k-points) and 2.8 min (36 k-points, spin-polarised) on 4 vCPUs (Intel Xeon).", "Our DFT code, r²SCAN+rVV10 relaxation, 2 runs (11 atoms): 67 s (150 k-points, 2 steps) and 3.7 min (36 k-points, 11 steps) on 16 vCPUs (Intel Xeon).", "Our DFT code, r²SCAN+rVV10 single point with band energies (11 atoms, 36 k-points, bands at 50 k-points): 28 s on 16 vCPUs (Intel Xeon).", "Our DFT code, r²SCAN+rVV10 single point with band energies, 2 runs (11 atoms, 36 k-points): 70 s (bands at 4 k-points) and 82 s (bands at 21 k-points) on 4 vCPUs (Intel Xeon).", "Our DFT code, r²SCAN+rVV10+SOC single point with band energies, 2 runs (11 atoms, 18 k-points): 96 s (bands at 10 k-points) and 13 min (with a search for the band edges over many further k-points) on 16 vCPUs (Intel Xeon).", "Together these used 5.6 vCPU-hours."]}}